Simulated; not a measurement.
{"title": "Selective deposition: the packing of a layer of phenol on bare Ru(0001)", "series": [{"series": "Selective deposition: a layer of phenol on each surface", "what_changes": "the surface"}, {"series": "Selective deposition: a layer of each inhibitor on bare Ru(0001)", "what_changes": "the inhibitor"}], "layer": "a layer of C₆H₅O from phenol, held by C–Ru and O–Ru bonds", "equation": "phenol → C₆H₅O* + ½ H₂", "notation": "A star marks what is bound to the surface.", "method": {"slab": "The slab was cut from the bulk crystal, with 4 atomic layers. The lowest 2 are held at the bulk's places. Its pattern was then repeated in a wider cell. For this record DFT relaxed all but the 50 held atoms of the slab's 100 (Ru₁₀₀), in a periodic cell of 13.49 by 13.49 Å at 120° (1.57 nm²) that is 25 Å high.", "dft": "Plane-wave PAW DFT, with a cutoff of 540 eV (around which the plane waves fade out), a 2×2 mesh of k-points shifted from Γ by 0.5 and 0.5 of a step, Gaussian smearing of 0.2 eV and a dipole correction. Each gas is one molecule in a box, at the same cutoff. Structures were converged on r²SCAN+rVV10's own forces, nearly always to 0.04 eV/Å, and to 0.1 unless a doubt says otherwise, by our optimiser, in which a learned potential only chooses the next point. Each energy is then a single point with a search for lower electronic states, magnetic ones included. The values in optB88-vdW, rev-vdW-DF2 and RPBE are such single points on r²SCAN+rVV10's structures, and not those methods' own minima or saddles. RPBE has no dispersion term, so can put a state that dispersion binds, as it does a large adsorbed molecule, far too high.", "form": "Its form is the product of a first reaction on the clean face: scission of its O–H bond. Our rule on r²SCAN+rVV10's rates picked it as the likeliest to last, of the forms that were calculated. The hydrogen that it leaves on the face is taken to go as H₂, with no barrier calculated. The fragment may well go on to lose more, which this layer leaves out.", "search": "Molecules were added one at a time, from 501 starts in all, which the potential PET-MAD (PET-MAD-S 1.6, learned from r²SCAN without spin), with D3(BJ) added, relaxed and ranked. The molecules could change their sites, and evenly spaced starts were tried too. The best were also annealed from 450 K with a second learned potential. At each listed coverage DFT took a few steps from the best few of each search, and relaxed the lowest. A lower packing may exist."}, "known_errors": ["This method's transition states missed our check against measurements: r²SCAN+rVV10 put 18 of 19, mostly of small molecules on silicon and metals, lower against the gas than experiments do, and was off by 0.38 eV on average (76% of their mean size, or 3.7 decades in a rate at 250 °C), and rev-vdW-DF2 by 0.30 eV (59%). A second check judged r²SCAN+rVV10's mean errors by pass marks that we fixed beforehand. Its measurements are mostly of small molecules, and its desorptions mostly of weakly bound ones, near 200 K. The 55 free-energy barriers to desorption from metals were 22% off, mostly too high, which passes, but is no better than guessing one value for all (rev-vdW-DF2 was 30% off, mostly too low, and misses). Without Au and Ag r²SCAN+rVV10's error is 32%, which would miss. The 31 on bare oxides and graphite were 18% off, which passes (rev-vdW-DF2 was 29% off, and misses). The 20 prefactors of desorption were 1.5 decades off, mostly too high, which only just passes, but is no better than guessing one value for all. The 16 free-energy barriers to a first reaction on metals were 26% off, mostly too low, which misses (rev-vdW-DF2 was 26% off, mostly too low, and misses). The 14 free-energy barriers to a layer's decomposition on metals were 51% off, mostly too high, which misses, and is no better than guessing one value for all (rev-vdW-DF2 was 50% off, and misses). The worst was four times too high, in a perfect layer that left its fragments no free site, and 3 more layers gave no value. The 10 chances that a precursor reacts at a collision were 4.2 decades off, too high in 8, which misses, and is no better than guessing one value for all (rev-vdW-DF2 was 4.0 decades off, too high in 8, and misses). About half of those references are our estimates from the dose that saturates a face, whereas the calculation is for its best site. The 12 chances that H₂ or CH₄ reacts at a collision with a metal were 1.6 decades off, too high in 12, which passes (rev-vdW-DF2 was 1.0 decades off, too high in 10, and passes). The 43 full layers' densities were 27% off, which misses. On metals the outcome was right for 42 of 43 molecules that react on heating, and 18 of 27 that leave whole, which misses. Another 5 of its slowest cases hadn't ended. No rate was checked for a precursor of Mo, Ru or Hf, on a native oxide, or for any precursor on a layer.", "Of 30 random early layers that were searched again, twice as hard and from another seed, 28 (nine on conductors) were compared in r²SCAN+rVV10, as the other two had since been given another form. The full layer's count changed in 10 (36%), by one molecule in seven and by two in three, so its density is rough. At the same coverage the mean energy of adding moved by 0.05 eV on average (4% of its mean size), either way. The first molecule's moved by over 0.1 eV in five, and by 0.69 eV (32%) at most.", "Every molecule takes one form, that of the first on the clean face, and counts only if it lies about as close to the face as that. Later reactions, such as further bonds to the face or cross-links, are left out, as are the barriers to adding each molecule. The cell holds a whole number of molecules, so the density comes in steps of 0.63 per nm². A real layer has disorder and gaps that so small a cell can't show.", "Energies are electronic ones, extrapolated to no smearing, with no zero-point, thermal or entropy terms and no spin–orbit coupling. They hold for this slab and coverage, and the slab's size wasn't varied for this case.", "These are calculated steps on ideal slabs, and no forecast of whether or where a film grows, even where the methods agree. A rule that we built on such steps called 22 of 50 published cases of selective deposition rightly (44%), where always saying “no selectivity” gets 25."], "coverages": {"about": "An energy of adding is the equation's, for each molecule that was added since the row before, and is negative where that is favourable. Heights are those of each molecule's top atom above the clean face's four highest heavy atoms. The hidden share and the widest opening (a circle's diameter) are of the molecules' van der Waals spheres, seen from straight above. The spacing is the mean distance to the nearest molecule's foot. Charges are Bader's, for each molecule's largest fragment. All but the energies are r²SCAN+rVV10's.", "in_order": [{"molecules": 0, "per_nm2": 0.0, "dipole_e_Å": 0.04, "work_function_eV": 5.14}, {"molecules": 1, "per_nm2": 0.6, "energy_of_adding_eV": {"r²SCAN+rVV10": -3.11, "rev-vdW-DF2": -2.7, "optB88-vdW": -2.52, "RPBE": -0.82}, "bonds_to_the_face": {"O–Ru": {"for_each_molecule": 1.0, "mean_Å": 2.09}, "C–Ru": {"for_each_molecule": 5.0, "mean_Å": 2.29}}, "heights_Å": [2.6], "spacing_Å": 13.5, "hidden_share": 0.24, "widest_opening_Å": 8.2, "charge_e": -0.7, "dipole_e_Å": 0.47, "work_function_eV": 4.63}, {"molecules": 2, "per_nm2": 1.3, "bonds_to_the_face": {"O–Ru": {"for_each_molecule": 1.0, "mean_Å": 2.11}, "C–Ru": {"for_each_molecule": 4.5, "mean_Å": 2.27}}, "heights_Å": [2.6, 2.6], "spacing_Å": 7.0, "hidden_share": 0.47, "widest_opening_Å": 6.9, "charge_e": -0.75, "dipole_e_Å": 0.8, "work_function_eV": 4.23}, {"molecules": 3, "per_nm2": 1.9, "bonds_to_the_face": {"O–Ru": {"for_each_molecule": 1.0, "mean_Å": 2.11}, "C–Ru": {"for_each_molecule": 4.7, "mean_Å": 2.28}}, "heights_Å": [2.6, 2.6, 2.6], "spacing_Å": 6.4, "hidden_share": 0.7, "widest_opening_Å": 4.6, "charge_e": -0.78, "dipole_e_Å": 1.05, "work_function_eV": 3.91}, {"molecules": 4, "per_nm2": 2.5, "is": "the full layer", "bonds_to_the_face": {"O–Ru": {"for_each_molecule": 1.0, "mean_Å": 2.12}, "C–Ru": {"for_each_molecule": 5.2, "mean_Å": 2.29}}, "heights_Å": [2.6, 2.6, 2.6, 2.7], "spacing_Å": 6.0, "hidden_share": 0.9, "widest_opening_Å": 1.5, "charge_e": -0.83, "dipole_e_Å": 1.14, "work_function_eV": 3.78}, {"molecules": 5, "per_nm2": 3.2, "is": "one more than the full layer", "bonds_to_the_face": {"O–Ru": {"for_each_molecule": 1.4, "mean_Å": 2.16}, "C–Ru": {"for_each_molecule": 3.0, "mean_Å": 2.28}}, "heights_Å": [2.6, 2.6, 2.6, 5.8, 6.8], "spacing_Å": 4.4, "hidden_share": 0.9, "widest_opening_Å": 2.2, "charge_e": -0.69, "dipole_e_Å": 1.1, "work_function_eV": 3.84}]}, "full_layer": {"criterion": "By our own criterion the layer is full once further molecules would each gain over 2.0 eV less than the first, on average. That is, roughly and within bounds of our own, how much more weakly a molecule could bind and still be taken up and stay at 200 °C.", "molecules": 4, "per_nm2": 2.5, "count_by_each_method_among_the_listed_coverages": {"r²SCAN+rVV10": 4, "rev-vdW-DF2": 4, "optB88-vdW": 4, "RPBE": 5}}, "values": [{"quantity": "the energy of adding the first molecule", "eV": {"r²SCAN+rVV10": -3.11, "rev-vdW-DF2": -2.7, "optB88-vdW": -2.52, "RPBE": -0.82}, "agreement": "The slab's 3 methods with dispersion agree on the sign, and span 0.59 eV, or 19% of r²SCAN+rVV10's value. RPBE, without dispersion, has the same sign as r²SCAN+rVV10."}, {"quantity": "the mean energy of adding a molecule, up to the full layer", "eV": {"r²SCAN+rVV10": -2.84, "rev-vdW-DF2": -2.45, "optB88-vdW": -2.28, "RPBE": -0.34}, "agreement": "The slab's 3 methods with dispersion agree on the sign, and span 0.56 eV, or 20% of r²SCAN+rVV10's value. RPBE, without dispersion, has the same sign as r²SCAN+rVV10."}], "notes": ["On a 3×3 mesh of k-points, r²SCAN+rVV10 moves the first molecule's energy by +0.05 eV (1%).", "On a 3×3 mesh of k-points, r²SCAN+rVV10 moves the full layer's mean energy by +0.02 eV (1%)."], "structure": {"about": "The full layer as r²SCAN+rVV10 relaxed it, in Å, without the hydrogens on carbon. The vacuum lies along +z.", "cell_in_the_plane": [[13.49, 0.0], [-6.74, 11.68]], "molecules": ["O 3.94 5.61 14.42; C 3.79 6.91 14.40; C 4.96 7.78 14.43; C 4.75 9.21 14.50; C 3.45 9.78 14.49; C 2.30 8.90 14.39; C 2.47 7.48 14.47", "O 5.64 -1.40 14.44; C 5.66 -0.09 14.40; C 6.90 0.65 14.46; C 6.86 2.09 14.39; C 5.63 2.82 14.48; C 4.42 2.08 14.49; C 4.40 0.64 14.46", "O 10.79 2.84 14.42; C 12.00 2.35 14.41; C 13.13 3.25 14.50; C 14.46 2.74 14.47; C 14.70 1.32 14.52; C 13.59 0.43 14.49; C 12.23 0.92 14.44", "O 7.02 5.61 14.45; C 8.17 6.22 14.42; C 8.28 7.68 14.44; C 9.59 8.28 14.43; C 10.78 7.51 14.48; C 10.64 6.08 14.39; C 9.37 5.43 14.47"], "atoms_of_the_face_that_they_are_bonded_to": "Ru 12.13 0.75 12.31; Ru 6.82 0.77 12.32; Ru 4.05 0.76 12.33; Ru 1.34 0.76 12.39; Ru 10.76 3.08 12.32; Ru 5.40 3.10 12.32; Ru 0.03 3.16 12.39; Ru 9.47 5.42 12.32; Ru 6.76 5.45 12.35; Ru 4.04 5.43 12.33; Ru 8.09 7.82 12.30; Ru 5.37 7.78 12.30; Ru 2.61 7.77 12.35; Ru -2.69 7.80 12.33; Ru 4.05 10.10 12.37; Ru -1.31 10.10 12.33"}, "run_times": ["search for a layer's packing with the learned potential PET-MAD and D3(BJ), 9 runs (112 to 208 atoms): 479 to 1,267 s each on 32 vCPUs (AMD EPYC).", "r²SCAN+rVV10 relaxation, with the learned potential PET-MAD choosing the steps, 3 runs (100 to 136 atoms): 81 to 345 s each on 16 vCPUs (AMD EPYC, Intel Xeon).", "r²SCAN+rVV10 single point, with a search for lower electronic states, 11 runs (100 to 196 atoms): 1,408 to 6,040 s each on 16 vCPUs (AMD EPYC, Intel Xeon).", "anneals by molecular dynamics, and relaxations with a learned potential, and not DFT, 8 runs (112 to 196 atoms): 137 to 187 s each on one shared H100.", "r²SCAN+rVV10 start of a relaxation, with the learned potential PET-MAD choosing the steps, 40 runs (112 to 196 atoms): 181 to 1,121 s each on 16 vCPUs (AMD EPYC, Intel Xeon).", "r²SCAN+rVV10 relaxation of a molecule in the DFT code, with the learned potential PET-MAD choosing the steps, 2 runs (2 to 13 atoms): 11 to 48 s each on 8 vCPUs (AMD EPYC).", "r²SCAN+rVV10 single point of a molecule in the DFT code, with a search for lower electronic states, 2 runs (2 to 13 atoms): 20 to 70 s each on 8 vCPUs (AMD EPYC).", "search for a layer's weakest molecule with the learned potential PET-MAD and D3(BJ) (148 atoms): 43 s on 16 vCPUs (Intel Xeon).", "rev-vdW-DF2 single point, with a search for lower electronic states, 7 runs (100 to 160 atoms): 553 to 2,919 s each on 16 vCPUs (AMD EPYC, Intel Xeon).", "optB88-vdW single point, with a search for lower electronic states, 7 runs (100 to 160 atoms): 640 to 2,269 s each on 16 vCPUs (AMD EPYC, Intel Xeon).", "RPBE single point, with a search for lower electronic states, 7 runs (100 to 160 atoms): 619 to 2,861 s each on 16 vCPUs (AMD EPYC, Intel Xeon).", "rev-vdW-DF2 single point of a molecule in the DFT code, with a search for lower electronic states, 2 runs (2 to 13 atoms): 18 to 20 s each on 8 vCPUs (AMD EPYC).", "optB88-vdW single point of a molecule in the DFT code, with a search for lower electronic states, 2 runs (2 to 13 atoms): 16 to 20 s each on 8 vCPUs (AMD EPYC).", "RPBE single point of a molecule in the DFT code, with a search for lower electronic states, 2 runs (2 to 13 atoms): 9 to 20 s each on 8 vCPUs (AMD EPYC, Intel Xeon).", "r²SCAN+rVV10 single point, with a search for lower electronic states, 3 runs (100 to 148 atoms): 842 to 1,034 s each on 32 vCPUs (AMD EPYC)."]}